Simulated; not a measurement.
{"formula": "Ag2As3", "space_group": "C2/m", "property": "spin–orbit splittings at the band edges", "method": {"name": "r²SCAN with spin–orbit coupling", "program": "dft", "known_error": "In our tests on 11 semiconductors with no atom heavier than tellurium, r²SCAN's split-off energies were typically 5% under the measured ones (in Carrier and Wei, arXiv:cond-mat/0403409), while its gaps are usually too narrow, and its spin splittings have had only one test against measurement (Sakano et al., arXiv:1205.3005)."}, "notes": ["The bands, and so the gap, were made self-consistent with spin–orbit coupling, with no atom moved.", "The crystal has an inversion, which with time reversal keeps every level twofold, so no band's spins are split.", "Coordinates of k are in the reciprocal axes of the conventional cell."], "caution": "The crystal's structure or ground state is in some doubt; see the notes after the results.", "values": {"r²SCAN_gap_without_the_coupling_eV": 0.44, "r²SCAN_gap_with_the_coupling_eV": 0.43, "valence_top_at": "near k = (0.04, 0.34, 0.14)", "conduction_bottom_at": "near k = (0.35, 0.67, 0.19)", "valence_spin_splitting_meV": 0, "valence_spin_splitting_coefficient_α_eV_Å": 0, "conduction_spin_splitting_meV": 0, "conduction_spin_splitting_coefficient_α_eV_Å": 0}, "structure": {"cell": {"a": 6.261, "b": 15.737, "c": 5.025, "beta": 111.74}, "sites": [["Ag", "4e", 0.25, 0.25, 0], ["Ag", "4h", 0, 0.0974, 0.5], ["As", "4i", 0.3016, 0, 0.9992], ["As", "8j", 0.187, 0.3772, 0.6903]], "relaxed_in": "r²SCAN", "starting_structure": "a calculated one from the Alexandria database"}, "ground_state": {"method": "r²SCAN", "program": "dft", "energy_above_hull_meV_per_atom": 56, "magnetic_order": "none"}, "notes_on_the_results": {"notes": ["Without the coupling, neither edge is a threefold level that lies clear of the other bands, so no split-off energy is given.", "The remaining notes are on the crystal's structure and ground state.", "In r²SCAN, a gap as narrow as this crystal's is often half the real one, or less."]}, "run_times": {"this_property": ["r²SCAN+SOC single point with band energies (10 atoms, 81 k-points, with a search for the band edges over many further k-points): 5.0 min on 16 vCPUs (AMD EPYC)."]}}